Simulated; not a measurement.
{"series": "X• + H₂ → X–H + H (X is the site's own atom), at the dangling bond that H159 leaves in a stack of Si₃N₄ on the polar faces of Al₀.₂₅Ga₀.₇₅N, and in stacks of the same bonding, by the channel's share of Al", "what_changes": "the channel's share of Al", "about": "These values are gathered from the members' own records, and the series may have further members that aren't given here. A pair of members is compared in the methods that have both. The methods disagree on it if two put it in opposite orders, each by more than any stated margin, and it's otherwise too close to tell if one is within that margin. Signs are counted likewise. A percentage is null where the mean size is within the margin. Agreement between methods doesn't show that they're right.", "quantities": [{"quantity": "the barrier from the start, in eV", "methods_and_checks": ["Plane-wave PAW DFT, with waves that fade out about a cutoff of 510 eV and end at 561, the one k-point (¼, ¼, ¼) and 0.01 eV of Gaussian smearing. A learned potential proposed each route, and r²SCAN and HSE06 each relaxed its ends and its elastic band, unless a member's note says otherwise. The other hybrids are single points on HSE06's path, and the other functionals on r²SCAN's. Each member has its own lowest route, so the partner atoms can differ, as well as what the series changes. A route has a start and an end. Each is this route's own local minimum, with the reactants or the products side by side, and their lowest form can lie well under it. A site alone was relaxed once from the clean stack's structure, with no search for lower forms. Against 10 measured activation energies of H₂'s reaction with dangling bonds and of the H's loss, with zero-point terms, HSE06 was 0.35 eV off on average (16% of their size). That missed our marks, but beat predicting no change between like cases. The others' mean misses were: HISS 0.36 eV (17%), r²SCAN 0.39 eV (18%). At the Si and Ge of a channel, its barriers counted from H₂ in the gas were on average 0.33 eV too low (21%), and its energies to free an H atom 0.48 eV too high (18%). Some of the measured barriers count from H₂ dissolved in the oxide, which could move that first error by 0.1 eV (6%) either way. Those are all in Si, SiGe, SiC or SiO₂, and no other material's, passivant's or step's energy was checked."], "members": [{"member": "0%: a dangling bond on Ga, backed by three N, with GaN", "note": "In HSE06 and r²SCAN the H that is given off ends bonded to N253, and not as a free atom. In r²SCAN the start's H₂ is stretched, so it is bound to the site and not free.", "HSE06": 0.65, "HISS": 0.61, "LC-ωPBE": 0.6, "r²SCAN": 0.61, "r²SCAN+rVV10": 0.61, "RPBE": 0.7}, {"member": "25%: a dangling bond on Al, backed by three N, with Al₀.₂₅Ga₀.₇₅N", "note": "In HSE06 and r²SCAN the start's H₂ is stretched, so it is bound to the site and not free. In HSE06 and r²SCAN the H that is given off ends bonded to N253, and not as a free atom.", "HSE06": 0.55, "HISS": 0.49, "LC-ωPBE": 0.48, "r²SCAN": 0.5, "r²SCAN+rVV10": 0.51, "RPBE": 0.57}], "agreement": {"margin": 0.05, "all methods": {"on_each_member's_sign": {"agree": 2, "disagree": 0}, "on_each_pair's_order": {"agree": 1, "disagree": 0}}, "HISS against HSE06": {"on_each_member's_sign": {"agree": 2, "disagree": 0}, "on_each_pair's_order": {"agree": 1, "disagree": 0}, "mean_difference": -0.05, "mean_absolute_difference_as_percent_of_the_mean_size": 8.3, "mean_absolute_difference_in_changes_between_members_as_percent_of_their_mean_size": 20.0}, "LC-ωPBE against HSE06": {"on_each_member's_sign": {"agree": 2, "disagree": 0}, "on_each_pair's_order": {"agree": 1, "disagree": 0}, "mean_difference": -0.06, "mean_absolute_difference_as_percent_of_the_mean_size": 10.0, "mean_absolute_difference_in_changes_between_members_as_percent_of_their_mean_size": 20.0}, "r²SCAN against HSE06": {"on_each_member's_sign": {"agree": 2, "disagree": 0}, "on_each_pair's_order": {"agree": 1, "disagree": 0}, "mean_difference": -0.045, "mean_absolute_difference_as_percent_of_the_mean_size": 7.5, "mean_absolute_difference_in_changes_between_members_as_percent_of_their_mean_size": 10.0}, "r²SCAN+rVV10 against HSE06": {"on_each_member's_sign": {"agree": 2, "disagree": 0}, "on_each_pair's_order": {"agree": 1, "disagree": 0}, "mean_difference": -0.04, "mean_absolute_difference_as_percent_of_the_mean_size": 6.7, "mean_absolute_difference_in_changes_between_members_as_percent_of_their_mean_size": 0.0}, "RPBE against HSE06": {"on_each_member's_sign": {"agree": 2, "disagree": 0}, "on_each_pair's_order": {"agree": 1, "disagree": 0}, "mean_difference": 0.035, "mean_absolute_difference_as_percent_of_the_mean_size": 5.8, "mean_absolute_difference_in_changes_between_members_as_percent_of_their_mean_size": 30.0}}}, {"quantity": "the reverse barrier, in eV", "methods_and_checks": ["Plane-wave PAW DFT, with waves that fade out about a cutoff of 510 eV and end at 561, the one k-point (¼, ¼, ¼) and 0.01 eV of Gaussian smearing. A learned potential proposed each route, and r²SCAN and HSE06 each relaxed its ends and its elastic band, unless a member's note says otherwise. The other hybrids are single points on HSE06's path, and the other functionals on r²SCAN's. Each member has its own lowest route, so the partner atoms can differ, as well as what the series changes. A route has a start and an end. Each is this route's own local minimum, with the reactants or the products side by side, and their lowest form can lie well under it. A site alone was relaxed once from the clean stack's structure, with no search for lower forms. Against 10 measured activation energies of H₂'s reaction with dangling bonds and of the H's loss, with zero-point terms, HSE06 was 0.35 eV off on average (16% of their size). That missed our marks, but beat predicting no change between like cases. The others' mean misses were: HISS 0.36 eV (17%), r²SCAN 0.39 eV (18%). At the Si and Ge of a channel, its barriers counted from H₂ in the gas were on average 0.33 eV too low (21%), and its energies to free an H atom 0.48 eV too high (18%). Some of the measured barriers count from H₂ dissolved in the oxide, which could move that first error by 0.1 eV (6%) either way. Those are all in Si, SiGe, SiC or SiO₂, and no other material's, passivant's or step's energy was checked."], "members": [{"member": "0%: a dangling bond on Ga, backed by three N, with GaN", "note": "In HSE06 and r²SCAN the H that is given off ends bonded to N253, and not as a free atom. In r²SCAN the start's H₂ is stretched, so it is bound to the site and not free.", "HSE06": 1.4, "HISS": 1.43, "LC-ωPBE": 1.33, "r²SCAN": 1.27, "r²SCAN+rVV10": 1.26, "RPBE": 1.31}, {"member": "25%: a dangling bond on Al, backed by three N, with Al₀.₂₅Ga₀.₇₅N", "note": "In HSE06 and r²SCAN the start's H₂ is stretched, so it is bound to the site and not free. In HSE06 and r²SCAN the H that is given off ends bonded to N253, and not as a free atom.", "HSE06": 1.34, "HISS": 1.37, "LC-ωPBE": 1.27, "r²SCAN": 1.22, "r²SCAN+rVV10": 1.22, "RPBE": 1.27}], "agreement": {"margin": 0.05, "all methods": {"on_each_member's_sign": {"agree": 2, "disagree": 0}, "on_each_pair's_order": {"agree": 0, "disagree": 0, "too_close_to_tell": 1}}, "HISS against HSE06": {"on_each_member's_sign": {"agree": 2, "disagree": 0}, "on_each_pair's_order": {"agree": 1, "disagree": 0}, "mean_difference": 0.03, "mean_absolute_difference_as_percent_of_the_mean_size": 2.2, "mean_absolute_difference_in_changes_between_members_as_percent_of_their_mean_size": 0.0}, "LC-ωPBE against HSE06": {"on_each_member's_sign": {"agree": 2, "disagree": 0}, "on_each_pair's_order": {"agree": 1, "disagree": 0}, "mean_difference": -0.07, "mean_absolute_difference_as_percent_of_the_mean_size": 5.1, "mean_absolute_difference_in_changes_between_members_as_percent_of_their_mean_size": 0.0}, "r²SCAN against HSE06": {"on_each_member's_sign": {"agree": 2, "disagree": 0}, "on_each_pair's_order": {"agree": 0, "disagree": 0, "too_close_to_tell": 1}, "mean_difference": -0.125, "mean_absolute_difference_as_percent_of_the_mean_size": 9.1, "mean_absolute_difference_in_changes_between_members_as_percent_of_their_mean_size": 16.7}, "r²SCAN+rVV10 against HSE06": {"on_each_member's_sign": {"agree": 2, "disagree": 0}, "on_each_pair's_order": {"agree": 0, "disagree": 0, "too_close_to_tell": 1}, "mean_difference": -0.13, "mean_absolute_difference_as_percent_of_the_mean_size": 9.5, "mean_absolute_difference_in_changes_between_members_as_percent_of_their_mean_size": 33.3}, "RPBE against HSE06": {"on_each_member's_sign": {"agree": 2, "disagree": 0}, "on_each_pair's_order": {"agree": 0, "disagree": 0, "too_close_to_tell": 1}, "mean_difference": -0.08, "mean_absolute_difference_as_percent_of_the_mean_size": 5.8, "mean_absolute_difference_in_changes_between_members_as_percent_of_their_mean_size": 33.3}}}, {"quantity": "the reaction energy, in eV", "methods_and_checks": ["Plane-wave PAW DFT, with waves that fade out about a cutoff of 510 eV and end at 561, the one k-point (¼, ¼, ¼) and 0.01 eV of Gaussian smearing. A learned potential proposed each route, and r²SCAN and HSE06 each relaxed its ends and its elastic band, unless a member's note says otherwise. The other hybrids are single points on HSE06's path, and the other functionals on r²SCAN's. Each member has its own lowest route, so the partner atoms can differ, as well as what the series changes. A route has a start and an end. Each is this route's own local minimum, with the reactants or the products side by side, and their lowest form can lie well under it. A site alone was relaxed once from the clean stack's structure, with no search for lower forms. Against 10 measured activation energies of H₂'s reaction with dangling bonds and of the H's loss, with zero-point terms, HSE06 was 0.35 eV off on average (16% of their size). That missed our marks, but beat predicting no change between like cases. The others' mean misses were: HISS 0.36 eV (17%), r²SCAN 0.39 eV (18%). At the Si and Ge of a channel, its barriers counted from H₂ in the gas were on average 0.33 eV too low (21%), and its energies to free an H atom 0.48 eV too high (18%). Some of the measured barriers count from H₂ dissolved in the oxide, which could move that first error by 0.1 eV (6%) either way. Those are all in Si, SiGe, SiC or SiO₂, and no other material's, passivant's or step's energy was checked."], "members": [{"member": "0%: a dangling bond on Ga, backed by three N, with GaN", "note": "In HSE06 and r²SCAN the H that is given off ends bonded to N253, and not as a free atom. In r²SCAN the start's H₂ is stretched, so it is bound to the site and not free.", "HSE06": -0.74, "HISS": -0.82, "LC-ωPBE": -0.73, "r²SCAN": -0.66, "r²SCAN+rVV10": -0.65, "RPBE": -0.61}, {"member": "25%: a dangling bond on Al, backed by three N, with Al₀.₂₅Ga₀.₇₅N", "note": "In HSE06 and r²SCAN the start's H₂ is stretched, so it is bound to the site and not free. In HSE06 and r²SCAN the H that is given off ends bonded to N253, and not as a free atom.", "HSE06": -0.8, "HISS": -0.88, "LC-ωPBE": -0.79, "r²SCAN": -0.72, "r²SCAN+rVV10": -0.71, "RPBE": -0.69}], "agreement": {"margin": 0.05, "all methods": {"on_each_member's_sign": {"agree": 2, "disagree": 0}, "on_each_pair's_order": {"agree": 1, "disagree": 0}}, "HISS against HSE06": {"on_each_member's_sign": {"agree": 2, "disagree": 0}, "on_each_pair's_order": {"agree": 1, "disagree": 0}, "mean_difference": -0.08, "mean_absolute_difference_as_percent_of_the_mean_size": 10.4, "mean_absolute_difference_in_changes_between_members_as_percent_of_their_mean_size": 0.0}, "LC-ωPBE against HSE06": {"on_each_member's_sign": {"agree": 2, "disagree": 0}, "on_each_pair's_order": {"agree": 1, "disagree": 0}, "mean_difference": 0.01, "mean_absolute_difference_as_percent_of_the_mean_size": 1.3, "mean_absolute_difference_in_changes_between_members_as_percent_of_their_mean_size": 0.0}, "r²SCAN against HSE06": {"on_each_member's_sign": {"agree": 2, "disagree": 0}, "on_each_pair's_order": {"agree": 1, "disagree": 0}, "mean_difference": 0.08, "mean_absolute_difference_as_percent_of_the_mean_size": 10.4, "mean_absolute_difference_in_changes_between_members_as_percent_of_their_mean_size": 0.0}, "r²SCAN+rVV10 against HSE06": {"on_each_member's_sign": {"agree": 2, "disagree": 0}, "on_each_pair's_order": {"agree": 1, "disagree": 0}, "mean_difference": 0.09, "mean_absolute_difference_as_percent_of_the_mean_size": 11.7, "mean_absolute_difference_in_changes_between_members_as_percent_of_their_mean_size": 0.0}, "RPBE against HSE06": {"on_each_member's_sign": {"agree": 2, "disagree": 0}, "on_each_pair's_order": {"agree": 1, "disagree": 0}, "mean_difference": 0.12, "mean_absolute_difference_as_percent_of_the_mean_size": 15.6, "mean_absolute_difference_in_changes_between_members_as_percent_of_their_mean_size": 33.3}}}, {"quantity": "the top's height over the separated reactants, with the site neutral, any molecule in the gas and any carrier at the band edge of the material that each member names, in eV", "methods_and_checks": ["Plane-wave PAW DFT, with waves that fade out about a cutoff of 510 eV and end at 561, the one k-point (¼, ¼, ¼) and 0.01 eV of Gaussian smearing. A learned potential proposed each route, and r²SCAN and HSE06 each relaxed its ends and its elastic band, unless a member's note says otherwise. The other hybrids are single points on HSE06's path, and the other functionals on r²SCAN's. Each member has its own lowest route, so the partner atoms can differ, as well as what the series changes. A route has a start and an end. Each is this route's own local minimum, with the reactants or the products side by side, and their lowest form can lie well under it. A site alone was relaxed once from the clean stack's structure, with no search for lower forms. Against 10 measured activation energies of H₂'s reaction with dangling bonds and of the H's loss, with zero-point terms, HSE06 was 0.35 eV off on average (16% of their size). That missed our marks, but beat predicting no change between like cases. The others' mean misses were: HISS 0.36 eV (17%), r²SCAN 0.39 eV (18%). At the Si and Ge of a channel, its barriers counted from H₂ in the gas were on average 0.33 eV too low (21%), and its energies to free an H atom 0.48 eV too high (18%). Some of the measured barriers count from H₂ dissolved in the oxide, which could move that first error by 0.1 eV (6%) either way. Those are all in Si, SiGe, SiC or SiO₂, and no other material's, passivant's or step's energy was checked."], "members": [{"member": "0%: a dangling bond on Ga, backed by three N, with GaN", "note": "In HSE06 and r²SCAN the H that is given off ends bonded to N253, and not as a free atom. In r²SCAN the start's H₂ is stretched, so it is bound to the site and not free.", "HSE06": 1.39, "HISS": 1.3, "LC-ωPBE": 1.31, "r²SCAN": 1.27, "r²SCAN+rVV10": 1.16, "RPBE": 1.78}, {"member": "25%: a dangling bond on Al, backed by three N, with Al₀.₂₅Ga₀.₇₅N", "note": "In HSE06 and r²SCAN the start's H₂ is stretched, so it is bound to the site and not free. In HSE06 and r²SCAN the H that is given off ends bonded to N253, and not as a free atom.", "HSE06": 1.13, "HISS": 1.05, "LC-ωPBE": 1.1, "r²SCAN": 1.01, "r²SCAN+rVV10": 0.91, "RPBE": 1.5}], "agreement": {"margin": 0.05, "all methods": {"on_each_member's_sign": {"agree": 2, "disagree": 0}, "on_each_pair's_order": {"agree": 1, "disagree": 0}}, "HISS against HSE06": {"on_each_member's_sign": {"agree": 2, "disagree": 0}, "on_each_pair's_order": {"agree": 1, "disagree": 0}, "mean_difference": -0.085, "mean_absolute_difference_as_percent_of_the_mean_size": 6.7, "mean_absolute_difference_in_changes_between_members_as_percent_of_their_mean_size": 3.8}, "LC-ωPBE against HSE06": {"on_each_member's_sign": {"agree": 2, "disagree": 0}, "on_each_pair's_order": {"agree": 1, "disagree": 0}, "mean_difference": -0.055, "mean_absolute_difference_as_percent_of_the_mean_size": 4.4, "mean_absolute_difference_in_changes_between_members_as_percent_of_their_mean_size": 19.2}, "r²SCAN against HSE06": {"on_each_member's_sign": {"agree": 2, "disagree": 0}, "on_each_pair's_order": {"agree": 1, "disagree": 0}, "mean_difference": -0.12, "mean_absolute_difference_as_percent_of_the_mean_size": 9.5, "mean_absolute_difference_in_changes_between_members_as_percent_of_their_mean_size": 0.0}, "r²SCAN+rVV10 against HSE06": {"on_each_member's_sign": {"agree": 2, "disagree": 0}, "on_each_pair's_order": {"agree": 1, "disagree": 0}, "mean_difference": -0.225, "mean_absolute_difference_as_percent_of_the_mean_size": 17.9, "mean_absolute_difference_in_changes_between_members_as_percent_of_their_mean_size": 3.8}, "RPBE against HSE06": {"on_each_member's_sign": {"agree": 2, "disagree": 0}, "on_each_pair's_order": {"agree": 1, "disagree": 0}, "mean_difference": 0.38, "mean_absolute_difference_as_percent_of_the_mean_size": 30.2, "mean_absolute_difference_in_changes_between_members_as_percent_of_their_mean_size": 7.7}}}, {"quantity": "the reaction energy between the separated reactants and products, in eV", "methods_and_checks": ["Plane-wave PAW DFT, with waves that fade out about a cutoff of 510 eV and end at 561, the one k-point (¼, ¼, ¼) and 0.01 eV of Gaussian smearing. A learned potential proposed each route, and r²SCAN and HSE06 each relaxed its ends and its elastic band, unless a member's note says otherwise. The other hybrids are single points on HSE06's path, and the other functionals on r²SCAN's. Each member has its own lowest route, so the partner atoms can differ, as well as what the series changes. A route has a start and an end. Each is this route's own local minimum, with the reactants or the products side by side, and their lowest form can lie well under it. A site alone was relaxed once from the clean stack's structure, with no search for lower forms. Against 10 measured activation energies of H₂'s reaction with dangling bonds and of the H's loss, with zero-point terms, HSE06 was 0.35 eV off on average (16% of their size). That missed our marks, but beat predicting no change between like cases. The others' mean misses were: HISS 0.36 eV (17%), r²SCAN 0.39 eV (18%). At the Si and Ge of a channel, its barriers counted from H₂ in the gas were on average 0.33 eV too low (21%), and its energies to free an H atom 0.48 eV too high (18%). Some of the measured barriers count from H₂ dissolved in the oxide, which could move that first error by 0.1 eV (6%) either way. Those are all in Si, SiGe, SiC or SiO₂, and no other material's, passivant's or step's energy was checked."], "members": [{"member": "0%: a dangling bond on Ga, backed by three N, with GaN", "note": "In HSE06 and r²SCAN the H that is given off ends bonded to N253, and not as a free atom. In r²SCAN the start's H₂ is stretched, so it is bound to the site and not free.", "HSE06": 1.21, "HISS": 1.06, "LC-ωPBE": 1.01, "r²SCAN": 1.31, "r²SCAN+rVV10": 1.27, "RPBE": 1.56}, {"member": "25%: a dangling bond on Al, backed by three N, with Al₀.₂₅Ga₀.₇₅N", "note": "In HSE06 and r²SCAN the start's H₂ is stretched, so it is bound to the site and not free. In HSE06 and r²SCAN the H that is given off ends bonded to N253, and not as a free atom.", "HSE06": 0.93, "HISS": 0.79, "LC-ωPBE": 0.78, "r²SCAN": 1.02, "r²SCAN+rVV10": 1.0, "RPBE": 1.24}], "agreement": {"margin": 0.05, "all methods": {"on_each_member's_sign": {"agree": 2, "disagree": 0}, "on_each_pair's_order": {"agree": 1, "disagree": 0}}, "HISS against HSE06": {"on_each_member's_sign": {"agree": 2, "disagree": 0}, "on_each_pair's_order": {"agree": 1, "disagree": 0}, "mean_difference": -0.145, "mean_absolute_difference_as_percent_of_the_mean_size": 13.6, "mean_absolute_difference_in_changes_between_members_as_percent_of_their_mean_size": 3.6}, "LC-ωPBE against HSE06": {"on_each_member's_sign": {"agree": 2, "disagree": 0}, "on_each_pair's_order": {"agree": 1, "disagree": 0}, "mean_difference": -0.175, "mean_absolute_difference_as_percent_of_the_mean_size": 16.4, "mean_absolute_difference_in_changes_between_members_as_percent_of_their_mean_size": 17.9}, "r²SCAN against HSE06": {"on_each_member's_sign": {"agree": 2, "disagree": 0}, "on_each_pair's_order": {"agree": 1, "disagree": 0}, "mean_difference": 0.095, "mean_absolute_difference_as_percent_of_the_mean_size": 8.9, "mean_absolute_difference_in_changes_between_members_as_percent_of_their_mean_size": 3.6}, "r²SCAN+rVV10 against HSE06": {"on_each_member's_sign": {"agree": 2, "disagree": 0}, "on_each_pair's_order": {"agree": 1, "disagree": 0}, "mean_difference": 0.065, "mean_absolute_difference_as_percent_of_the_mean_size": 6.1, "mean_absolute_difference_in_changes_between_members_as_percent_of_their_mean_size": 3.6}, "RPBE against HSE06": {"on_each_member's_sign": {"agree": 2, "disagree": 0}, "on_each_pair's_order": {"agree": 1, "disagree": 0}, "mean_difference": 0.33, "mean_absolute_difference_as_percent_of_the_mean_size": 30.8, "mean_absolute_difference_in_changes_between_members_as_percent_of_their_mean_size": 14.3}}}]}